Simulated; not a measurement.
{"formula": "TiNi3", "space_group": "P6_3/mmc", "property": "surface energy and work function", "of": {"face": "(1 0 -1 0)", "terminations": ["TiNi, with 4 Ni at 0.70 Å beneath it as cut", "2 Ni, with Ti2Ni2 at 0.75 Å beneath it as cut"]}, "method": {"name": "r²SCAN on a slab", "program": "dft", "known_error": "In our r²SCAN tests, work functions were 0.2 eV too low on average and up to 0.7 (37 faces of 16 crystals), and five elements' mean surface energies within 21% of measurement; compounds' are untested."}, "notes": ["The slab has no spin, so any moment that Ni would take up at the face is left out.", "The surface stress is rough: in our test on one face of a metal, it went from 0.8 to 1.9 N/m with the mesh and the thickness.", "The cut breaks 28.8 Ni–Ni (2.44 to 2.61 Å) and 28.8 Ti–Ni (2.52 to 2.55 Å) bonds per nm², for the two new faces together.", "The slab's two sides differ, so its energy and stress are their means, and any pair of numbers is in the order of the terminations.", "The slab is bare and stoichiometric. A learned potential (PET-OMat) chose its cut and starting positions, from which r²SCAN relaxed it, with its middle held. A reconstruction may have been missed, and no other thickness was tried."], "structure": {"cell": {"a": 5.053, "c": 8.237}, "sites": [["Ti", "2a", 0, 0, 0], ["Ti", "2c", "1/3", "2/3", 0.25], ["Ni", "6g", 0.5, 0, 0], ["Ni", "6h", 0.8278, 0.6556, 0.25]], "relaxed_in": "r²SCAN", "starting_structure": "a measured one from the Crystallography Open Database", "slab": {"atoms": 48, "thickness_A": 13.1, "surface_cell": {"a": 5.05, "b": 8.24, "gamma": 90.0}}}, "values": {"mean_surface_energy_J_per_m2": 2.65, "work_function_eV": [4.47, 4.92], "mean_tensile_surface_stress_averaged_over_directions_N_per_m": 2.2, "outer_atoms_move_out_from_slab_middle_A": [{"Ti": -0.1, "Ni": -0.15}, {"Ni": -0.08}]}, "ground_state": {"method": "r²SCAN", "program": "dft", "energy_above_hull_meV_per_atom": 0, "magnetic_order": "none"}, "run_times": {"this_property": ["The learned potential PET-OMat, first guess at the structure, which DFT may not use (16 atoms): 9 s on 4 vCPUs (AMD EPYC).", "The learned potential PET-OMat, screening and relaxations of candidate slabs, 3 runs (at most 112 atoms): from 69 s (1 face) to 2.2 min (13 faces) on 16 vCPUs (AMD EPYC), summing to 4.6 min.", "r²SCAN relaxation in a fixed cell, 3 runs (cell with vacuum): from 33 s (32 atoms, 64 k-points, 5 steps) to 2.2 min (48 atoms, 32 k-points, 4 steps) on 16 vCPUs, summing to 3.7 min.", "r²SCAN single point, 6 runs: from 12 s (16 atoms, 968 k-points) to 1.9 min (48 atoms, 66 k-points, cell with vacuum) on 16 vCPUs (AMD EPYC), summing to 5.3 min.", "Together these used 3.7 vCPU-hours.", "These runs were for 3 cuts of its faces together."]}}